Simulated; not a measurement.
{"formula": "Ba2OsH6", "space_group": "Fm-3m", "property": "Seebeck coefficient against doping and temperature", "of": {"carriers": "electrons"}, "method": {"name": "Boltzmann equation at a constant relaxation time, on HSE06's bands with spin–orbit coupling, as our own script fitted them to its levels and r²SCAN's", "program": "The DFT code and BoltzTraP2 26.3.1", "known_error": "In our only tests with gaps over 1 eV in r²SCAN, on three oxides and TiCoSb, whose gaps reach 2.2 eV, it fell short of all 14 measured coefficients, typically by a third."}, "notes": ["BoltzTraP2 interpolated the bands from 131 k-points that symmetry leaves distinct, and misses further points near the edges by about 1 meV.", "Each mass is that of one parabolic band with as many electrons and the same conductivity or Seebeck coefficient.", "While one sign of carrier conducts, the coefficient depends on how the relaxation time changes with energy, and not on its length. The second set of values has scattering in proportion to the density of states, which in doped crystals missed measurements by more, nearly always falling short, and sometimes had the wrong sign.", "Doping only moves the Fermi level in the static crystal's bands, which is crude at 10²¹ per cm³. Phonon drag and polarons are left out, and whether the crystal can be so doped or so heated isn't calculated.", "The remaining notes are on the crystal's structure and ground state.", "The gap in r²SCAN is typically 20 to 30% too narrow, by our tests.", "With spin–orbit coupling a gap in r²SCAN is usually too narrow, so it needn't be nearer the real one than the gap without."], "caution": "Some of these results are doubtful; see the notes after them.", "values": {"net_doping_per_cm3": [1e+18, 1e+19, 1e+20, 1e+21], "seebeck_coefficient_microvolt_per_K": {"300 K": [-713, -515, -316, -118], "600 K": [-762, -564, -365, -163], "900 K": [-788, -590, -391, -190]}, "seebeck_coefficient_with_scattering_by_density_of_states_microvolt_per_K": {"300 K": [-713, -515, -320, -133], "600 K": [-777, -578, -380, -180], "900 K": [-802, -604, -405, -203]}, "conductivity_over_relaxation_time_1e18_per_ohm_m_s": {"300 K": [0.023, 0.23, 2.3, 23], "600 K": [0.023, 0.23, 2.3, 22], "900 K": [0.022, 0.22, 2.2, 22]}, "fermi_level_above_the_conduction_band_bottom_eV": {"300 K": [-0.15, -0.1, -0.03, 0.05], "600 K": [-0.35, -0.23, -0.11, 0.03], "900 K": [-0.56, -0.38, -0.2, 0.0]}, "conductivity_mass_in_electron_masses": {"300 K": [1.2, 1.2, 1.2, 1.2], "600 K": [1.2, 1.2, 1.2, 1.3], "900 K": [1.3, 1.3, 1.3, 1.3]}, "seebeck_mass_in_electron_masses": {"300 K": [5.5, 5.5, 5.4, 4.4], "600 K": [4.0, 4.0, 3.9, 3.5], "900 K": [3.3, 3.3, 3.2, 2.9]}, "highest_power_factor_over_relaxation_time_1e10_W_per_m_K2_s": {"300 K": 36, "600 K": 60, "900 K": 79}, "doping_at_that_power_factor_per_cm3": {"300 K": 5e+20, "600 K": 8e+20, "900 K": 1e+21}, "seebeck_coefficient_at_that_power_factor_microvolt_per_K": {"300 K": -174, "600 K": -180, "900 K": -190}, "gap_of_these_bands_eV": 2.82}, "structure": {"cell": {"a": 8.056}, "sites": [["Ba", "8c", 0.25, 0.25, 0.25], ["Os", "4a", 0, 0, 0], ["H", "24e", 0.215, 0, 0]], "relaxed_in": "r²SCAN", "starting_structure": "a calculated one from the Materials Project"}, "ground_state": {"method": "r²SCAN", "program": "dft", "energy_above_hull_meV_per_atom": 0, "magnetic_order": "none"}, "notes_on_the_results": {"notes": ["The bands are r²SCAN's, corrected by a fit to HSE06's own levels at 56 k-points. Near the edges the fit misses a point that is left out of it by about 1 meV, on average.", "The bands have a gap of 2.82 eV, against a gap of 2.01 eV in r²SCAN with spin–orbit coupling.", "Within 0.3 eV of their bottom, the conduction bands have minima at W (6 valleys). Valleys with a barrier of under 15 meV between them count as one.", "The highest power factor is sought among the dopings of 10¹⁷ to 10²¹ per cm³ that give the coefficient the carriers' own sign, and leave the Fermi level within 0.5 eV of the gap. At 900 K it is still rising at one of those limits."]}, "run_times": {"this_property": ["r²SCAN+SOC single point with band energies, 3 runs (9 atoms, 4×4×4 k-mesh): from 8 s (bands at 8 k-points) to 10 s (bands at 20 k-points) on 4 vCPUs, summing to 27 s.", "r²SCAN+SOC single point with band energies, 2 runs (9 atoms, 4×4×4 k-mesh): 6 s (bands at 69 k-points) and 9 s (bands at 74 k-points) on 16 vCPUs (AMD EPYC).", "Gaussian-process model of a hybrid's correction to the bands, 3 runs: 1 to 2 s each on 4 vCPUs (AMD EPYC), summing to 5 s.", "HSE06+SOC single point with band energies, 2 runs (9 atoms, 4×4×4 k-mesh, light settings): 34 s (bands at 20 k-points) and 38 s (bands at 28 k-points) on 16 vCPUs (AMD EPYC).", "BoltzTraP2, band interpolation and Boltzmann transport (9 atoms, 6 bands, 131 irreducible k-points): 7 s on 4 vCPUs (AMD EPYC).", "BoltzTraP2, band interpolation and search for valleys (9 atoms, 6 bands, 131 irreducible k-points): 4 s on 4 vCPUs (AMD EPYC).", "Together these used 26 vCPU-minutes."]}}